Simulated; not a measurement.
{"formula": "Co2Ni3Pd", "space_group": "R-3m", "property": "Bader charges", "method": {"name": "r²SCAN, with Bader's analysis of the density", "program": "our DFT code", "known_error": "In our tests on over 100 crystals, our DFT code's and VASP's mean charges of an element differed by 0.01 e in the median, and by about 0.3 e at most, in perchlorates, where our DFT code's match a calculation with all the electrons."}, "notes": ["Sites are numbered by element in the order of the structure's list, and are given only where an element's atoms differ by 0.05 e or more.", "A Bader charge is not an oxidation state: in a salt it's usually smaller, and in an alloy it also counts how the atoms share the space.", "Our own script averages the atoms' charges, and gives any maximum of the density on a bond between two like atoms of a non-metal or metalloid to those atoms.", "Electrons between the atoms, as in an electride, count as an atom's unless the density has a maximum there.", "The remaining notes are on the crystal's structure and ground state.", "r²SCAN puts the magnetic metals Cr, Fe and Co too low in energy beside many of their compounds, so one that has been made can seem unstable, most of all where that element is among its competing phases.", "r²SCAN can give a metal moments that are too large, or that the real one lacks, and can choose the wrong order."], "structure": {"cell": {"a": 5.038, "c": 18.751}, "sites": [["Co", "3a", 0, 0, 0], ["Co", "9e", 0.5, 0, 0], ["Ni", "18h", 0.1642, 0.8358, 0.5591], ["Pd", "6c", 0, 0, 0.2199]], "relaxed_in": "r²SCAN", "starting_structure": "a calculated one from the Alexandria database"}, "values": {"mean_charges_e": {"Co": 0.19, "Ni": 0.02, "Pd": -0.44}, "charges_of_unlike_sites_e": {"Co1": 0.15, "Co2": 0.2}, "mean_basin_volumes_Å3": {"Co": 10.7, "Ni": 10.9, "Pd": 14.6}}, "ground_state": {"method": "r²SCAN", "program": "our DFT code", "energy_above_hull_meV_per_atom": 63, "magnetic_order": "ferromagnetic"}, "run_times": {"this_property": ["Our DFT code, r²SCAN single point with Bader charges (12 atoms, 800 k-points, spin-polarised): 28 s on 16 vCPUs (AMD EPYC)."]}}